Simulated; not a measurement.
{"formula": "ScHfRuAl", "space_group": "P4mm", "property": "Bader charges", "method": {"name": "r²SCAN, with Bader's analysis of the density", "program": "our DFT code", "known_error": "In our tests on over 100 crystals, our DFT code's and VASP's mean charges of an element differed by 0.01 e in the median, and by about 0.3 e at most, in perchlorates, where our DFT code's match a calculation with all the electrons."}, "notes": ["A Bader charge is not an oxidation state: in a salt it's usually smaller, and in an alloy it also counts how the atoms share the space.", "Our own script averages the atoms' charges, and gives any maximum of the density on a bond between two like atoms of a non-metal or metalloid to those atoms.", "Electrons between the atoms, as in an electride, count as an atom's unless the density has a maximum there.", "The values leave out spin–orbit coupling."], "values": {"mean_charges_e": {"Sc": 1.46, "Hf": 1.25, "Ru": -1.8, "Al": -0.9}, "mean_basin_volumes_Å3": {"Sc": 11.0, "Hf": 14.9, "Ru": 23.5, "Al": 21.6}}, "structure": {"cell": {"a": 3.267, "c": 6.652}, "sites": [["Sc", "1a", 0, 0, 0], ["Hf", "1a", 0, 0, 0.4688], ["Ru", "1b", 0.5, 0.5, 0.2397], ["Al", "1b", 0.5, 0.5, 0.7318]], "relaxed_in": "r²SCAN", "starting_structure": "a calculated one from the Alexandria database"}, "ground_state": {"method": "r²SCAN", "program": "our DFT code", "energy_above_hull_meV_per_atom": 52, "magnetic_order": "none"}, "run_times": {"this_property": ["Our DFT code, r²SCAN single point with Bader charges (4 atoms, 2,800 k-points): 37 s on 4 vCPUs (Intel Xeon)."]}}